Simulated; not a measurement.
{"material": "amorphous Sb₄₀Si₂₂Se₃₈", "family": "infrared chalcogenide glasses", "design": {"base": "Se", "second": "Si", "second_percent": 22, "third": "Sb", "third_percent": 40, "fourth": null, "fourth_percent": 0}, "nominal_atomic_percent": {"Sb": 40.0, "Se": 38.0, "Si": 22.0}, "method": "One cell of this glass, which learned potentials quenched from the melt and DFT then relaxed. One cell's values scatter about the glass's. The melts were cooled under a load, which was chosen to bring six trial glasses near their measured densities. So fast a quench leaves more disorder than a real glass has, and the composition may really crystallise or unmix. VASP then calculated the cells in r²SCAN+rVV10 at one k-point, without spin. A cell counts as relaxed if no force is over 0.15 eV/Å. A learned potential proposes how the ions follow a strain or a field, and directions in which it slides are pinned. That can leave one cell's modulus a fifth too high. The moduli are Voigt's averages, an upper bound. Neighbours are counted within 0.4 Å of the sum of their covalent radii but not across four-membered rings, and their means are over the atoms. The mean bond length averages each kind of bond's median. The formation energy is from the elements' crystals and molecules, whose runs had their own cutoff and k-meshes, with no correction. The electrons' responses are plain r²SCAN's. The spectrum is of independent electrons on a finer mesh, with the empty bands raised by HSE06's shift. Tauc's line is fitted where α is 100,000 to 400,000 per cm. The index is at 1550 nm, from that spectrum alone. The index leaves out the defects' absorption, below the Tauc gap or under 0.25 eV in r²SCAN. A nearly gapless cell's index can be a fifth from the others'.", "check_against_measurements": {"summary": "Against measurements on chalcogenide films and glasses, this method's mean error, and its root-mean-square error in a change, were: density 3% low and 4% (32 cases, and 1 with no value); Young's modulus 14% low and 20% (32 cases); index 7% high and 11% (18 cases); dielectric constant κ 4% high and 24% (8 cases, and 2 with no value); Tauc gap 22% low and 29% (27 cases). Over amorphous materials of all sorts, they were 1% high and 2% for 50 bond lengths, and 1% high and 13% for 53 coordination numbers. Between like materials the Tauc gap did no better than predicting no change. There were too few cases to judge dielectric constant κ. No formation energy or thermal conductivity was compared.", "properties": {"density": {"bar": "met", "least_change_taken_as_resolved": "10%"}, "Young's modulus": {"bar": "missed, with an error in a change of 20%, against a bar of 13% and 44% for predicting no change", "least_change_taken_as_resolved": "22%"}, "refractive index": {"bar": "missed, with an error in a change of 11%, against a bar of 3.5% and 22% for predicting no change", "least_change_taken_as_resolved": "13%"}, "mean bond length": {"bar": "missed, with an error in a change of 2.7% among films, against a bar of 2% and 22% for predicting no change", "least_change_taken_as_resolved": "4%"}, "mean coordination number": {"bar": "missed, with an error in a change of 13% (15% among films), against a bar of 10% and 69% for predicting no change", "least_change_taken_as_resolved": "17%"}}, "failed": {"Tauc gap, between like materials": "an error in a change of 29%, against a bar of 9% and 24% for predicting no change"}}, "caution": "Some of these results are doubtful; see the notes after them.", "atoms_in_the_cell": {"Sb": 40, "Se": 38, "Si": 22}, "density_g_per_cm3": 4.511, "youngs_modulus_gpa": 23.27, "mean_coordination": 2.86, "mean_bond_length_angstrom": 2.559, "formation_energy_ev_per_atom": -0.135, "bulk_modulus_gpa": 16.051, "shear_modulus_gpa": 9.246, "failures": [], "structure_from_the_learned_potential": {"cubic_cell_side_angstrom": 14.603, "positions_angstrom": {"Sb": [[6.393, 8.574, 3.521], [7.807, 6.584, 14.541], [1.024, 6.764, 9.685], [10.381, 12.821, 9.187], [0.442, 10.326, 7.649], [13.012, 9.435, 3.969], [12.653, 12.223, 0.337], [8.485, 10.42, 6.487], [8.814, 14.085, 5.592], [1.251, 9.774, 4.338], [13.578, 0.909, 4.143], [4.179, 1.87, 2.535], [1.235, 2.238, 5.279], [12.45, 12.206, 3.234], [8.816, 7.919, 5.092], [2.538, 13.969, 2.567], [12.358, 9.814, 6.767], [9.82, 10.023, 8.994], [4.635, 12.099, 1.798], [12.652, 3.922, 8.692], [11.31, 13.006, 6.506], [5.4, 0.415, 4.713], [12.553, 0.977, 6.878], [0.528, 12.596, 4.242], [3.84, 11.163, 7.779], [13.805, 2.984, 11.149], [8.185, 12.177, 3.343], [11.883, 7.034, 7.09], [7.312, 10.842, 10.254], [0.581, 4.248, 7.347], [3.473, 0.743, 7.067], [5.708, 11.266, 4.414], [6.189, 9.467, 7.976], [0.675, 9.543, 10.448], [7.548, 13.398, 8.157], [12.786, 6.619, 9.76], [14.21, 6.302, 5.614], [1.589, 7.772, 7.073], [4.717, 13.603, 8.961], [6.676, 14.105, 1.923]], "Se": [[12.81, 0.553, 10.879], [4.999, 4.807, 12.235], [5.84, 5.502, 1.22], [10.354, 9.19, 1.373], [13.729, 0.062, 0.367], [0.025, 14.153, 7.67], [9.445, 2.245, 8.457], [10.351, 3.563, 5.552], [12.909, 3.205, 3.04], [1.474, 3.3, 0.912], [7.061, 10.629, 14.524], [4.38, 4.892, 7.565], [5.89, 2.351, 9.741], [1.466, 2.047, 10.173], [13.575, 9.023, 13.951], [6.262, 4.303, 4.356], [1.157, 12.808, 10.446], [2.63, 5.577, 3.725], [2.095, 8.877, 1.99], [8.844, 4.073, 11.395], [9.759, 1.095, 2.624], [13.851, 6.354, 2.015], [4.323, 8.136, 10.395], [11.557, 6.184, 13.775], [7.387, 2.476, 14.454], [7.873, 6.357, 6.977], [0.74, 5.896, 13.099], [4.105, 11.447, 11.952], [1.265, 11.704, 14.171], [8.401, 0.331, 11.511], [10.01, 12.753, 0.042], [4.776, 7.651, 5.337], [4.155, 8.22, 14.061], [10.062, 9.494, 12.536], [7.719, 6.927, 10.54], [10.827, 2.061, 13.782], [9.713, 4.541, 1.996], [2.652, 0.215, 13.323]], "Si": [[1.528, 6.695, 2.053], [11.381, 8.437, 14.054], [7.222, 5.481, 12.236], [2.309, 12.759, 12.418], [2.167, 5.396, 0.224], [13.683, 6.779, 14.391], [5.125, 2.688, 7.586], [7.75, 1.061, 9.427], [1.27, 13.874, 0.319], [3.237, 10.159, 10.176], [9.354, 10.59, 14.436], [4.367, 5.922, 14.154], [9.4, 2.574, 0.886], [6.422, 8.655, 11.263], [6.379, 8.573, 13.608], [8.813, 2.233, 12.695], [10.716, 3.042, 3.384], [5.872, 5.797, 6.063], [8.802, 2.031, 6.255], [0.186, 0.203, 9.843], [2.166, 3.4, 3.143], [6.568, 2.507, 5.746]]}}, "structure_relaxed_by_dft": {"cubic_cell_side_angstrom": 14.619, "positions_angstrom": {"Sb": [[6.292, 8.622, 3.52], [7.775, 6.609, 14.54], [1.12, 6.783, 9.764], [10.264, 12.788, 9.343], [0.541, 10.314, 7.656], [12.731, 9.447, 4.098], [12.573, 12.202, 0.648], [8.695, 10.464, 6.425], [8.773, 14.19, 5.618], [0.978, 9.745, 4.348], [13.639, 0.685, 4.219], [4.332, 1.842, 2.377], [1.28, 2.194, 5.24], [11.938, 12.234, 3.439], [8.781, 7.919, 5.023], [2.555, 14.124, 2.681], [12.392, 9.867, 6.949], [9.798, 9.97, 9.059], [4.527, 12.187, 1.752], [12.766, 3.958, 8.87], [11.255, 13.087, 6.635], [5.719, 0.55, 4.515], [12.641, 0.987, 6.945], [0.192, 12.439, 3.767], [3.937, 11.158, 7.673], [13.965, 2.9, 11.264], [8.167, 12.018, 3.141], [11.871, 7.083, 7.328], [7.35, 10.875, 10.344], [0.577, 4.208, 7.321], [3.688, 0.688, 6.693], [5.65, 11.356, 4.29], [6.375, 9.59, 7.945], [0.755, 9.577, 10.451], [7.603, 13.603, 8.207], [12.877, 6.624, 9.953], [14.094, 6.32, 5.718], [1.559, 7.703, 7.096], [4.774, 13.639, 8.789], [6.827, 13.874, 1.576]], "Se": [[12.973, 0.486, 10.853], [4.985, 4.811, 12.278], [5.809, 5.569, 1.242], [10.261, 9.243, 1.336], [13.721, 14.61, 0.467], [0.125, 14.136, 7.609], [9.414, 2.453, 8.587], [10.562, 3.458, 5.665], [12.996, 3.012, 3.056], [1.515, 3.266, 0.863], [7.011, 10.642, 14.407], [4.292, 4.918, 7.485], [5.786, 2.449, 9.69], [1.57, 2.03, 10.172], [13.545, 9.036, 14.067], [6.261, 4.456, 4.314], [1.434, 12.853, 10.335], [2.644, 5.503, 3.763], [2.033, 8.856, 2.072], [8.879, 4.087, 11.527], [9.696, 1.076, 2.732], [13.888, 6.29, 2.061], [4.322, 8.153, 10.312], [11.591, 6.14, 13.888], [7.355, 2.585, 14.598], [7.845, 6.421, 6.952], [0.758, 5.961, 13.137], [4.218, 11.489, 11.922], [1.276, 11.729, 14.125], [8.166, 0.4, 11.598], [10.053, 12.719, 14.318], [4.681, 7.761, 5.378], [4.135, 8.259, 14.038], [9.997, 9.301, 12.506], [7.665, 6.871, 10.476], [10.754, 1.953, 13.887], [9.798, 4.521, 2.119], [2.659, 0.222, 13.359]], "Si": [[1.549, 6.648, 2.106], [11.355, 8.398, 14.101], [7.201, 5.494, 12.246], [2.392, 12.793, 12.437], [2.153, 5.385, 0.238], [13.705, 6.79, 14.475], [5.135, 2.765, 7.489], [7.714, 1.236, 9.5], [1.289, 13.87, 0.384], [3.316, 10.224, 10.135], [9.317, 10.577, 14.315], [4.344, 5.965, 14.179], [9.385, 2.574, 1.0], [6.414, 8.634, 11.205], [6.355, 8.575, 13.549], [8.747, 2.24, 12.82], [10.806, 2.966, 3.458], [5.818, 5.902, 6.045], [8.845, 2.11, 6.384], [0.319, 0.165, 9.785], [2.294, 3.32, 3.083], [6.668, 2.691, 5.712]]}}, "notes_on_the_results": {"known_limit": "A later test found that the cells of amorphous Sb₄₀Si₂₂Se₃₈ have partly unmixed. On average, Sb is 64% of the atoms in a cell's richer half and 18% in the other, where a random mix would give about 48% and 32%. The means over the cells may therefore depend on their size, and needn't be a uniform film's."}, "run_times": ["melt and quench on a learned NEP in LAMMPS, and an anneal on PET-MAD-S 1.6, 6 runs (100 atoms): 661 to 1,560 s each on 4 vCPUs (AMD EPYC, Intel Xeon).", "r²SCAN+rVV10 relaxation in VASP, 6 runs (100 atoms): 360 to 2,335 s each on 16 vCPUs (AMD EPYC, Intel Xeon).", "r²SCAN response to a field in VASP, 4 runs (100 atoms): 2,670 to 7,060 s each on 16 vCPUs (AMD EPYC, Intel Xeon).", "r²SCAN+rVV10 force constants in VASP, 4 runs (100 atoms): 608 to 1,236 s each on 16 vCPUs (AMD EPYC).", "r²SCAN+rVV10 elastic constants in VASP, 6 runs (100 atoms): 650 to 1,425 s each on 16 vCPUs (AMD EPYC, Intel Xeon).", "HSE06 levels in VASP, 4 runs (100 atoms): 126 to 216 s each on 16 vCPUs (AMD EPYC, Intel Xeon).", "r²SCAN optical spectrum in VASP, 4 runs (100 atoms): 496 to 789 s each on 16 vCPUs (AMD EPYC)."]}